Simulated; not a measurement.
{"step": "SiClN(CH3)2* → SiN(CH3)2* + Cl*", "face": "tetragonal WSi₂(112)", "about": "Part of a network of reactions for the thermal atomic layer deposition of WSi2 on itself. The slab was cut from the crystal at rev-vdW-DF2's lattice (a = 3.226, c = 7.858 Å), and is 8.4 Å thick, with its lowest 57% of atoms held and Si outermost. In rev-vdW-DF2 it had the lowest surface energy of 19 endings of 9 low-index faces that aren't polar, each in its smallest cell, at chemical potentials midway between those of the film's equilibria with its two neighbouring solids. In rev-vdW-DF2's tests of this slab with Cl, CO and an adatom, a finer k-mesh than the energies' moved an energy of adsorption by up to 0.005 eV (0.3%), a wider cell (where the site was the same) by 0.04 eV (2.4%), and more held layers by 0.09 eV (5.5%), where the percentages are of those energies' mean size. Its outer atoms shift off their symmetric places, in patterns that lie within 0.02 eV a cell of one another. The film is taken to be this form of the crystal, though it may grow in another, or be amorphous.", "method": "Plane-wave PAW DFT in our DFT code. rev-vdW-DF2 made the structures and vibrations, from starts that learned potentials proposed, and r²SCAN+rVV10, optB88-vdW and RPBE are single points on those structures. optB88-vdW is close kin to rev-vdW-DF2, so their agreement shows little, and RPBE has no dispersion, so it binds large fragments too weakly. A star marks what is adsorbed. Each fragment is alone in its cell on a clean face, where a film that grows is crowded and rough. Energies are electronic, with no zero-point energy unless they say so. The slab is W24Si60, with its lowest 48 atoms held, in a cell of 1.24 nm² by 25 Å, with a dipole correction. Its k-mesh is 2×2 shifted for structures and 3×3 for energies, which are extrapolated from a Gaussian smearing of 0.2 eV. Each energy had a search for lower electronic states. rev-vdW-DF2's also tested for a magnet, and the other methods have spin only where it found one. Wavenumbers are with the slab held still, so by the reduced mass the stretch of a bond to one of its atoms is too low, by up to about half where that atom is much the lighter. Reactants and products are each at their lowest found, and apart, from runs that aren't among those timed here. Atoms count as bonded within 1.22 times the sum of their covalent radii plus 0.1 Å, and hollows of different stacking aren't told apart.", "search": "The learned potential PET-MAD began 18 scans and 40 guesses with the bonds half made, and refined the lowest, which it also tried at 24 other places. Another learned potential climbed from 32 copies of the lowest tops. DFT tried 4 of the lowest paths, and a lower one may exist. Moves between sites and conformers are taken to be faster than the step. One calculator jumped between all these structures, which is the likely cause of any warning on its trajectory's energy.", "known_errors": ["Against 15 barriers of small molecules on Ru, Rh, Ir and NiAl, derived from measurements (three are those of functionals that match molecular beams, one of them RPBE), the mean absolute error was 0.41 eV (46% of the mean size) in rev-vdW-DF2, 0.50 (55%) in r²SCAN+rVV10, 0.35 (39%) in optB88-vdW and 0.16 (18%) in RPBE. On average rev-vdW-DF2 put the 7 from the gas 0.56 eV (77%) too low, the 5 splittings on the surface 0.29 eV (31%) too low and the 3 recombinations 0.28 eV (22%) too high. In rev-vdW-DF2, 29 differences between them of over 0.2 eV (0.87 on average) were 58% off, and 86% had the right sign. So rev-vdW-DF2 missed our pass mark (0.2 eV and 25%, with differences under 50% off and 85% right in sign). RPBE met it. Trends between faces are barely tested. No measured case had a halogen, a precursor or a large ligand, or was on Mo or a silicide.", "A random 162 steps were searched again on PET-MAD alone, about three times as hard and from another seed. In rev-vdW-DF2 its top was over 0.1 eV lower (about 14% of a typical barrier) in 24, and that much higher in 11. Only 10 of the lower ones were converged saddles that lead to the products, and those were at most 0.5 eV lower.", "As a test of the program alone, VASP made r²SCAN+rVV10 single points on the same structures for 1099 steps of smaller fragments without spin. Its barriers differed from our DFT code's by a mean 0.004 eV (0.6% of their mean size), and by at most 0.03."], "outcome": "The top is a saddle that was converged on DFT's forces, with a negative curvature along its mode. DFT relaxations from its two sides gave the structures before and after it. Those could stop at 0.05 eV/Å, so either may be a shelf and no true minimum.", "top_above_the_reactants_eV": {"rev-vdW-DF2": 0.41, "r²SCAN+rVV10": 0.51, "optB88-vdW": 0.44, "RPBE": 0.4, "range": "0.11 eV, 25% of their mean size (0.10 eV without RPBE)"}, "reaction_energy_eV": {"rev-vdW-DF2": -0.15, "r²SCAN+rVV10": -0.09, "optB88-vdW": -0.14, "RPBE": -0.26, "range": "0.17 eV, 106% of their mean size (0.06 eV without RPBE)", "signs": "agree"}, "rates": {"about": "By transition-state theory, at kT/h over the highest in free energy of the top and the two sides, with no tunnelling, diffusion or count of equivalent paths. Where two fragments meet, a constant is per site, and is to be multiplied by both coverages. The adsorbate's atoms vibrate harmonically on a rigid slab, with imaginary modes and those under 50 cm⁻¹ raised to that, which understates the entropy of what is loosely bound.", "°C": [200, 300, 400], "forward": {"rev-vdW-DF2_zero_point_change_to_the_top_eV": -0.03, "rev-vdW-DF2_prefactor_over_the_top_at_300_°C_per_s": "3.6e+12", "log10_rate_constant_per_s": {"rev-vdW-DF2": [8.4, 9.2, 9.7], "r²SCAN+rVV10": [7.4, 8.3, 9.0], "optB88-vdW": [8.1, 8.9, 9.5], "RPBE": [8.6, 9.3, 9.8], "range": [1.2, 1.0, 0.8], "range_without_RPBE": [1.0, 0.9, 0.7]}}, "backward": {"rev-vdW-DF2_zero_point_change_to_the_top_eV": 0.01, "rev-vdW-DF2_prefactor_over_the_top_at_300_°C_per_s": "1.2e+12", "log10_rate_constant_per_s": {"rev-vdW-DF2": [6.0, 7.0, 7.8], "r²SCAN+rVV10": [5.6, 6.7, 7.5], "optB88-vdW": [5.7, 6.8, 7.6], "RPBE": [5.0, 6.2, 7.1], "range": [1.0, 0.8, 0.7], "range_without_RPBE": [0.4, 0.3, 0.3]}}}, "in_rev-vdW-DF2": {"apart": {"SiClN(CH3)2*": "N to 1 Si; Si to 2 Si and 1 W", "SiN(CH3)2*": "N to 1 Si; Si to 3 Si and 1 W", "Cl*": "Cl to 1 Si"}, "along_the_path": {"before": {"eV_against_the_top_on_the_structures_mesh": -0.4, "parting_Si10–Cl11_Å": 2.1, "bonded": "N to 1 Si; Si to 2 Si and 1 W"}, "top": {"eV_against_the_top_on_the_structures_mesh": 0.0, "parting_Si10–Cl11_Å": 2.32, "bonded": "N to 1 Si; Si to 2 Si and 1 W; Cl to 1 Si"}, "after": {"eV_against_the_top_on_the_structures_mesh": -0.64, "parting_Si10–Cl11_Å": 3.28, "bonded": "N to 1 Si; Si to 2 Si and 1 W; Cl to 1 Si"}}, "at_the_top": {"bonds_to_the_slab_Å": {"N5–Si(s)": [1.95], "Si10–Si(s)": [2.33, 2.68], "Si10–W(s)": [2.48], "Cl11–Si(s)": [2.64]}, "own_bonds_Å": {"C1–N5": 1.49, "N5–C6": 1.49, "N5–Si10": 1.92, "Si10–Cl11": 2.32}, "bader_charge_e": -0.59, "bader_charges_e": {"C1": 0.28, "N5": -1.5, "C6": 0.29, "Si10": 0.81, "Cl11": -0.66}, "work_function_eV": {"clean": 4.63, "with_it": 3.97}, "d_band_centre_of_the_bonded_atoms_when_clean_eV": -0.31, "largest_move_of_a_slab_atom_Å": 0.54, "wavenumbers_cm-1": "99i 66 94 129 167 178 211 218 246 278 304 342 390 437 505 876 1004 1075 1101 1142 1202 1384 1410 1419 1426 1440 1443 2929 2932 3003 3003 3017 3027", "structure_Å": "C1 0.00 0.00 2.59; H2 -0.10 -0.58 3.52; H3 0.27 1.04 2.83; H4 0.79 -0.44 1.96; N5 -1.29 -0.01 1.85; C6 -2.35 0.63 2.67; H7 -2.11 1.70 2.81; H8 -3.32 0.55 2.16; H9 -2.42 0.14 3.65; Si10 -1.77 -1.71 1.09; Cl11 -3.48 -2.57 2.41; Si(s) -1.16 0.68 0.04; W(s) -2.60 -1.21 -1.20; Si(s) -0.02 -2.16 -0.38; Si(s) -4.35 -2.60 -0.09"}}, "run_times": ["a search for a fragment's poses with the learned potential PET-MAD (95 atoms): 1,053 s on 16 vCPUs (Intel Xeon).", "a search for a step's saddles with the learned potential PET-MAD (95 atoms): 1,258 s on 16 vCPUs (Intel Xeon).", "rev-vdW-DF2 search for a saddle and its ends in our DFT code, with the learned potential PET-MAD choosing the steps, 2 runs (95 atoms): 405 to 657 s each on 16 vCPUs (AMD EPYC).", "rev-vdW-DF2 relaxation of a slab in our DFT code (84 atoms): 26 s on 16 vCPUs (AMD EPYC).", "rev-vdW-DF2 single point on a slab in our DFT code, with a search for lower electronic states, 3 runs (84 to 95 atoms): 16 to 224 s each on 16 vCPUs (AMD EPYC).", "r²SCAN+rVV10 single point on a slab in our DFT code, with a search for lower electronic states, 2 runs (84 to 95 atoms): 82 to 179 s each on 16 vCPUs (AMD EPYC).", "optB88-vdW single point on a slab in our DFT code, with a search for lower electronic states, 2 runs (84 to 95 atoms): 29 to 41 s each on 16 vCPUs (AMD EPYC).", "RPBE single point on a slab in our DFT code, with a search for lower electronic states, 2 runs (84 to 95 atoms): 19 to 118 s each on 16 vCPUs (AMD EPYC, Intel Xeon).", "searches for saddles and their ends with a learned potential, and not DFT (95 atoms): 10 s on one shared H100.", "rev-vdW-DF2 force constants of an adsorbate by finite differences in our DFT code, 2 runs (95 atoms): 381 to 929 s each on 16 vCPUs (AMD EPYC, Intel Xeon)."]}